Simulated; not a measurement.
{"defect": "a dangling bond on Ge, backed by three Ge", "passivant": "F", "place": "0.9 Å into the Ge from interface 1, Ge(001) under nitrided GeO₂", "stack": "nitrided GeO₂ on Ge(001)", "series": ["one dangling bond's passivants (at H98, a dangling bond on Ge, backed by three Ge) in a stack of nitrided GeO₂ on Ge(001), by the passivant", "F on the dangling bonds in a stack of nitrided GeO₂ on Ge(001)"], "model": "The clean cell has 193 atoms and is 11.4 × 11.4 Å in the plane. It repeats 17 Å of Ge and 11 Å of amorphous GeO₂, with no vacuum. In the plane the Ge has r²SCAN's lattice constant (a = 5.677 Å). The film is one small, fully bonded network of about 3.6 g/cm³, which stands in for the glass. It has five N atoms near interface 1 and three near interface 2, but its band edges and permittivity are taken as the pure oxide's. The channel's atoms with one, two and three bonds to O or N number 1, 7 and 0 at interface 1, and 4, 3 and 1 at interface 2. The cell is one of 48 networks that were annealed by switching bonds under a model of springs, with four H atoms on chosen sorts of site. The learned potential PET-MAD relaxed the lowest, and r²SCAN chose among eight for a low energy, a clean gap, a small field in the channel and a usual density. The cell was aged until 47 anneals and pushes with PET-MAD proposed nothing that r²SCAN put 0.01 eV lower. r²SCAN then relaxed its atoms and its period. A real interface has many local structures, and this is only one.", "method": "Plane-wave PAW DFT in our DFT code, with waves that fade out about a cutoff of 510 eV and end at 561, the one k-point (¼, ¼, ¼) and 0.01 eV of Gaussian smearing. The meta-GGA r²SCAN and the screened hybrid HSE06 each relaxed all the atoms, at a fixed lattice. The learned potential PET-MAD, which knows no charge, relaxed 10 starts of the bare defect and 40 with the passivant, and proposed their forms. Rough neutral single points, and then the relaxed states' orbitals, suggested which charges could be stable with the Fermi level between about -1.6 and 1.7 eV on HSE06's scale below. No charge past ±4 was tried, nor past ±2 in a cell that differs from the clean one only by an O atom or an added H. r²SCAN relaxed the likeliest forms, and any that were built by rule, with the charge +1, 0 or −1 when bare and 0 with the passivant. In each charge that the passivated one held, it also relaxed any new form among the lowest two that another learned potential found from those forms and 32 or more distortions. For the passivated defect that search had two rounds, whose starts and forms are counted together, repeats included. The second had more and other distortions, and handed up to twice as many forms to r²SCAN. HSE06 relaxed the lowest of them, and further starts. Each charge's lowest state was then solved again with a free spin and a search for lower electronic states. A charge counts only if it stays at the defect, and its periodic images are removed by this study's own solution of Komsa and Pasquarello's model for layered dielectrics. The single points are only of the charges that HSE06 holds. So small a cell can't show a shallow level. A layer's band edges are calculated apart, in the same functional on a k-mesh, and lined up by the potential at its inner atoms. They are the bulk material's, and lack a thin layer's confinement, though a monolayer's are those of the lone sheet. A crystal's have r²SCAN's shift from spin–orbit coupling, which nothing else has, and a glass's lie in the tails of its bands. No energy has vibrations or temperature.", "known_errors": "Against 10 measured activation energies of H₂'s reaction with dangling bonds and of the H's loss, with zero-point terms, HSE06 was 0.35 eV off on average (16% of their size). That missed our marks, but beat predicting no change between like cases. The others' mean misses were: HISS 0.36 eV (17%), r²SCAN 0.39 eV (18%). At the Si and Ge of a channel, its barriers counted from H₂ in the gas were on average 0.33 eV too low (21%), and its energies to free an H atom 0.48 eV too high (18%). Some of the measured barriers count from H₂ dissolved in the oxide, which could move that first error by 0.1 eV (6%) either way. Those are all in Si, SiGe, SiC or SiO₂, and no other material's, passivant's or step's energy was checked. r²SCAN's anharmonic X–H stretches were on average 2.6% from 12 measured ones, some of them on free surfaces. That failed our check, as it did no better between like cases than predicting no change. Against 10 measured levels of dangling bonds at Si and SiC under SiO₂, HSE06 was 0.58 eV off on average (28% of the gap). That failed our check, as it did no better between like cases than predicting no change. On Si its +1/0 levels were on average 0.31 eV too low (28%), and its 0/−1 levels 0.13 eV too high (12%). On SiC those of a C adatom over a second-layer C, which may not be the measured centre, were 2.01 eV too high (62%). Against 46 measured levels of main-group defects in bulk crystals, placed in the middle of such stacks' channels, HSE06 gave a value for 43, and was 0.13 eV off on average (7% of the gap). That missed our marks, but beat predicting no change between like cases. Against 24 measured levels of transition metals placed likewise, HSE06 was 0.18 eV off on average (13% of the gap). That passed our check. Against 9 measured levels in insulators, which are less surely assigned, HSE06 gave a value for 7, and was 0.54 eV off on average (8% of the insulator's calculated gap), mostly too low. That missed our marks, but beat predicting no change between like cases. Against 36 measured valence offsets at insulators, HSE06 was 0.73 eV off on average (36% of their size), mostly too low. That missed our marks, but beat predicting no change between like cases. HSE06's isotropic hyperfine couplings were a median of 22% from 9 measured ones. That missed our marks, but beat predicting no change between like cases. A 4×4 k-mesh moved r²SCAN's formation energies of seven defects by up to 0.03 eV (about 1%) in a stack on Si that is 12 Å wide, and a Si vacancy's by 0.18 eV (about 5%) in one of 11 Å. The search for forms had one round unless the method says two, and it can miss a lower one, above all in a glass. After one round, a harder search put some charge over 0.1 eV lower in r²SCAN in 18 of 70 random defects, by 0.55 eV on average (19% of those formation energies) and up to 1.3. After two, a third round did so in 8 of 50 others, by 0.47 eV on average (23% of those formation energies) and up to 1.0. A state with fewer than two unpaired electrons had our DFT code's light search for lower electronic states, and its standard one lowered none of 180 such states. In 139 defects, VASP's r²SCAN levels on the same structures differed by 0.02 eV on average (0.8% of the first layer's HSE06 gap). In 73 cases drawn at random, a wider search from another seed found a passivated form over 0.1 eV lower in r²SCAN for 21, by up to 3.44 eV (74% of its binding energy). In 69 cases, VASP's r²SCAN binding energy on the same structures differed by 0.03 eV on average (0.5%).", "notes": ["The stack was built round an H atom at this site, so a larger passivant may have less room than one that was there as the insulator grew.", "In each charge the search preferred forms in which the passivant stays as a cap on that atom. One with other bonds can be lower.", "The lone interstitial: In HSE06's charge +1 it brings the new bonds Ge37–F194 and Ge45–F194. In HSE06's charge −1 it makes no bond.", "Bare: At a level outside the gap of Ge, one of the two charges would in time give its carrier to those bands. It stays at the defect here, since this thin cell's gap is wider or its own atoms hold it.", "With the passivant: No other charge was run, as no form had an orbital at the defect that could take one in that range. This cell can't show a shallow level."], "conventions": "Edges, levels and orbitals count from each functional's own valence edge of Ge, where that layer comes nearest to the bare defect, though a lone interstitial inside that layer counts from the edge at its own place. A built-in field makes that edge vary with depth, which moves any energy that changes the charge. A binding energy is what it takes to remove the passivant, and a reaction energy is negative where passivation gives energy off. An energy at an edge or at mid-gap has the Fermi level there in Ge, and each defect in its lowest held charge. Atoms keep their numbers in the clean stack, added ones follow those, and z runs across the layers. Each near atom is at its periodic image nearest the defect, so a bond may cross the cell's edge. An IAO charge is an atom's charge in our DFT code's intrinsic atomic orbitals.", "band_edges_eV": {"HSE06": {"Ge": {"valence": 0.0, "conduction": 0.67}, "amorphous GeO₂": {"valence": -3.5, "conduction": 1.68}}, "HISS": {"Ge": {"valence": 0.0, "conduction": 0.93}, "amorphous GeO₂": {"valence": -4.01, "conduction": 2.28}}, "TASK": {"Ge": {"valence": 0.0, "conduction": 0.73}, "amorphous GeO₂": {"valence": -3.1, "conduction": 2.13}}, "r²SCAN": {"Ge": {"valence": 0.0, "conduction": 0.26}, "amorphous GeO₂": {"valence": -2.81, "conduction": 1.13}}, "G₀W₀ from HSE06, in the bulk crystal, on HSE06's scale, with no like correction to the defect's levels": {"known_error": "G₀W₀'s edges aren't shown to be better than the hybrids'.", "Ge": {"valence": -0.51, "conduction": 0.27}}}, "binding_energy_eV": {"against a free F atom": {"with both in charge 0": {"HSE06": 4.24, "HISS": 4.34, "r²SCAN": 4.41}, "at the valence edge": {"HSE06": 4.24, "HISS": 4.34, "r²SCAN": 4.23}, "at mid-gap": {"HSE06": 3.92, "HISS": 4.14, "r²SCAN": 4.1}, "at the conduction edge": {"HSE06": 3.58, "HISS": 3.68, "r²SCAN": 3.97}}, "against interstitial F, as found at one place 7.0 Å into the Ge": {"at the valence edge, where HSE06 gives that the charge +1": {"HSE06": 1.69, "r²SCAN": 1.52}, "at mid-gap, where HSE06 gives that the charge −1": {"HSE06": 1.36, "r²SCAN": 1.26}, "at the conduction edge, where HSE06 gives that the charge −1": {"HSE06": 0.7, "r²SCAN": 1.0}}}, "reaction_energy_at_mid-gap_eV": {"exchanging atoms with F₂ molecules": {"HSE06": -3.14, "HISS": -3.5, "r²SCAN": -3.25}, "from HF, giving off 1/2 H₂": {"HSE06": -0.23, "HISS": -0.46, "r²SCAN": -0.43}}, "effect on the gap of Ge": {"bare, it has a deep level in the gap; with the passivant, it is neutral across the gap": ["HSE06", "HISS"], "bare, it has the charge −1 across the gap, as a fixed charge or an ionised acceptor; with the passivant, it is neutral across the gap": ["r²SCAN"]}, "lowest_held_charges_as_the_Fermi_level_rises_through_that_gap": {"bare": {"HSE06": ["0", "−1"], "HISS": ["0", "−1"], "TASK": ["−1"], "r²SCAN": ["−1"]}, "passivated": {"HSE06": ["0"], "HISS": ["0"], "r²SCAN": ["0"]}}, "charge_transition_levels_eV": {"bare": {"+1/0": {"HSE06": -0.44, "HISS": -0.35}, "0/−1": {"HSE06": 0.01, "HISS": 0.27, "TASK": -0.08, "r²SCAN": -0.18}}, "passivated": "No deep level was found."}, "agreement_of_the_functionals": {"spread_of_the_binding_energy_at_mid-gap": "0.22 eV, or 6% of HSE06's binding energy", "all_give_the_reaction_with_the_elements_one_sign": true, "all_give_one_effect_on_the_gap": false}, "bare_at_mid-gap_in_HSE06": [{"charge": "−1", "net_spin_moment_mu_B": 0, "atoms": [{"atom": "Ge94", "bonds_angstrom": {"Ge85": 2.469, "Ge97": 2.484, "Ge86": 2.508}, "bond_angles_degrees": [91.5, 95.7, 97.6], "iao_charge": -0.12, "iao_charge_in_the_clean_stack": 0.01}], "largest_move_of_a_host_atom_angstrom": {"within 5 Å": 0.54, "beyond": 0.14}, "localised_orbitals": [{"eV": -0.3, "spin": "both", "filling": 1.0, "share_on_the_near_atoms": 0.51, "largest_shares": {"Ge94": 0.27, "Ge97": 0.06, "Ge86": 0.06, "Ge85": 0.05}}], "included_correction_for_periodic_images_eV": 0.06}], "passivated_in_HSE06": [{"charge": "0", "net_spin_moment_mu_B": 0, "atoms": [{"atom": "F194", "bonds_angstrom": {"Ge94": 1.754}, "iao_charge": -0.52}, {"atom": "Ge94", "bonds_angstrom": {"F194": 1.754, "Ge85": 2.395, "Ge86": 2.435, "Ge97": 2.443}, "bond_angles_degrees": [96.7, 108.8, 109.8, 111.7, 113.9, 114.7], "iao_charge": 0.49, "iao_charge_in_the_clean_stack": 0.01}], "new_bonds_angstrom": {"Ge94–F194": 1.75}, "largest_move_of_a_host_atom_angstrom": {"within 5 Å": 0.22, "beyond": 0.15}, "included_correction_for_periodic_images_eV": 0.0, "near_atoms_angstrom": {"F194": [0.47, 0.63, 0.39], "Ge94": [-0.47, -0.63, -0.39], "Ge85": [-1.88, 0.81, -1.67], "Ge86": [1.02, -2.01, -1.73], "Ge97": [-1.81, -1.87, 1.23], "O167": [2.6, 1.43, 1.32], "O181": [-0.54, 0.59, 3.27], "Ge91": [2.62, 2.25, -0.26], "N102": [-0.84, -2.31, 2.76], "Ge80": [-0.36, 2.32, -2.88], "O172": [-3.34, -1.0, 1.5], "Ge95": [-3.02, 2.35, -0.16], "O178": [-1.81, 3.57, 0.34], "Ge88": [0.93, 3.75, -1.24], "Ge81": [3.8, 0.66, -1.67], "Ge77": [-3.37, -0.65, -2.92], "Ge129": [-0.18, 2.15, 4.0], "Ge78": [-0.39, -3.38, -3.14], "Ge93": [-3.08, -3.53, -0.08]}}], "run_times": ["r²SCAN relaxation in our DFT code, 21 runs (192 to 194 atoms): 110 to 922 s each on 16 vCPUs (AMD EPYC, AMD EPYC 9755, Intel Xeon).", "search of the defect's forms with the learned potential PET-MAD, 5 runs (192 to 194 atoms): 89 to 170 s each on 16 vCPUs (AMD EPYC, Intel Xeon).", "r²SCAN single point with a search for lower states in our DFT code, 6 runs (192 to 194 atoms): 179 to 476 s each on 16 vCPUs (AMD EPYC, Intel Xeon, Intel Xeon 6975P-C).", "r²SCAN rough single points on the proposed forms in our DFT code, 9 runs (192 to 194 atoms): 81 to 420 s each on 16 vCPUs (Intel Xeon).", "HSE06 relaxation in our DFT code (193 atoms): 240 s on 32 vCPUs (AMD EPYC).", "HSE06 single point with a search for lower states in our DFT code, 4 runs (193 to 194 atoms): 42 to 54 s each on one H100.", "HSE06 relaxation in our DFT code, 3 runs (192 atoms): 18 to 24 s each on one H200.", "HSE06 single point with a search for lower states in our DFT code, 3 runs (192 atoms): 38 to 45 s each on one H200.", "HISS single point with a search for lower states in our DFT code, 3 runs (192 atoms): 55 to 63 s each on one H200.", "HISS single point with a search for lower states in our DFT code (193 atoms): 66 s on one H100.", "TASK single point with a search for lower states in our DFT code, 4 runs (192 to 193 atoms): 161 to 517 s each on 16 vCPUs (AMD EPYC, Intel Xeon).", "relaxations with a learned potential, and not DFT, 6 runs (193 to 194 atoms): 4 to 10 s each on one shared H100.", "HSE06 relaxation in our DFT code, 4 runs (193 to 194 atoms): 19 to 34 s each on one H100.", "HISS single point with a search for lower states in our DFT code (193 atoms): 1,205 s on 32 vCPUs (AMD EPYC).", "r²SCAN relaxation in our DFT code, 2 runs (193 to 194 atoms): 17 to 18 s each on one H100.", "r²SCAN single point with a search for lower states in our DFT code (194 atoms): 13 s on one H100."]}